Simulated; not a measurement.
{"formula": "SrMoO4", "space_group": "I4_1/a", "property": "point defect", "of": {"defect": "C on O's site"}, "method": {"name": "r²SCAN supercell at one k-point, searched from several starting structures in PBEsol, corrected for its size, and set against HSE06's band edges", "program": "VASP 6.6.1, with our DFT code for the band edges and the permittivity, and pydefect 0.10.1 for the correction", "known_error": "Twenty-four acceptors' levels were 0.26 eV from measured ones on average, and mostly too deep; formation energies were 0.5 eV off for Schottky and Frenkel pairs, nearly all in halides, and a like calculation of neutral oxygen vacancies was 0.8 eV off."}, "notes": ["Charges from +4 to −2 were calculated, in a supercell of 60 atoms whose images lie 10.4 Å apart. There, at one mean-value k-point, away from Γ, VASP relaxed 23 defect structures with PBEsol, and then, with r²SCAN, the best at each charge that the defect held. A relaxation stops, often at its first step in the second functional, once it is predicted to gain under 4 meV more in the first or 8 meV in the second, and that gain is counted. One that runs out of steps may have up to 50 meV left. The size correction (after Kumagai and Oba) uses a static permittivity of 7.9 to 9.9 by axis.", "The remaining notes are on the crystal's structure and ground state.", "In a wide-gap oxide of Ti, V, Nb, Ta, Mo or W, the gap in r²SCAN is typically 0 to 15% below the measured edge of absorption, by our tests."], "caution": "Some of these results are doubtful; see the notes after them.", "structure": {"origin_choice": 2, "cell": {"a": 5.411, "c": 11.984}, "sites": [["Sr", "4a", 0, 0.25, 0.125], ["Mo", "4b", 0, 0.25, 0.625], ["O", "16f", 0.1379, 0.0137, 0.7065]], "relaxed_in": "r²SCAN", "starting_structure": "a measured one from the Crystallography Open Database"}, "values": {"host_band_gap_eV": 5.25, "stable_charges": [4, 3, 2, 1, 0, -1, -2], "further_charges_may_be_stable": true, "transition_levels": [{"charges": "+4/+3", "above_valence_band_eV": 2.01, "below_conduction_band_eV": 3.23}, {"charges": "+3/+2", "above_valence_band_eV": 2.24, "below_conduction_band_eV": 3.01}, {"charges": "+2/+1", "above_valence_band_eV": 2.93, "below_conduction_band_eV": 2.31}, {"charges": "+1/0", "above_valence_band_eV": 3.2, "below_conduction_band_eV": 2.04}, {"charges": "0/-1", "above_valence_band_eV": 3.72, "below_conduction_band_eV": 1.53}, {"charges": "-1/-2", "above_valence_band_eV": 4.24, "below_conduction_band_eV": 1.01}], "formation_energy_with_fermi_level_at_valence_band_top_eV": {"+4": -5.83, "+3": -3.81, "+2": -1.57, "+1": 1.36, "0": 4.56, "-1": 8.28, "-2": 12.52}, "formation_energy_with_fermi_level_in_mid_gap_eV": 3.67, "growth_for_these_energies": {"favours_the_defect": "most", "chemical_potentials_from_elements_at_0_K_eV": {"C": 0.0, "O": -3.42}, "in_equilibrium_with": ["elemental C", "solid Sr₃MoO₆ (structure by analogy)", "solid MoC from the Materials Project"]}, "unpaired_electrons": {"+4": 0, "+3": 1, "+2": 0, "+1": 1, "0": 0, "-1": 1, "-2": 0}, "capture_of_a_carrier": {"charge_before": 1, "captures": "hole", "zero_phonon_line_eV": 2.93, "relaxation_energy_eV": 1.71, "mean_phonon_energy_meV": null, "huang_rhys_factor": null, "classical_barrier_to_nonradiative_capture_eV": null, "emission_peak_if_radiative_eV": 1.23, "emission_width_at_300_K_eV": 0.83}}, "ground_state": {"method": "r²SCAN", "program": "our DFT code", "energy_above_hull_meV_per_atom": 0, "magnetic_order": "none"}, "notes_on_the_results": {"notes": ["Aligned by the mean electrostatic potential, HSE06's valence-band top lies 0.71 eV below r²SCAN's, and its conduction-band bottom 0.38 eV above r²SCAN's, whose gap is 4.15 eV with the supercell's settings. Unless it is said below, a deep level stays put while those edges move, so its depth changes by that edge's shift.", "At a charge of −2, it has 1 Mo at 1.81 Å, where O had 1 Mo at 1.77 Å, and lies 0.4 Å off the site. At a charge of −1, with one unpaired electron and 52% of the atoms' spin on one C, it has 1 Mo at 1.85 Å and 1 Sr at 2.66 Å, where O had 1 Mo at 1.77 Å and 1 Sr at 2.58 Å. At a charge of 0, it has 1 O at 1.48 Å and 1 Mo at 1.93 Å, where O had 1 Mo at 1.77 Å, and lies 1.2 Å off the site. At a charge of +1, with one unpaired electron and 57% of the atoms' spin on one C and one Mo, it has 1 O at 1.36 Å, where O had 1 Mo at 1.77 Å, and lies 1.3 Å off the site. At a charge of +2, it has 2 O at 1.39 to 1.47 Å, where O had 1 Mo at 1.77 Å, and lies 1.4 Å off the site, and one Mo atom has moved 0.7 Å away from the defect's site.", "At a charge of +1 the defect can capture a hole from the valence-band top, which frees 2.93 eV. The atoms then rearrange, by 11.3 amu^½ Å in mass-weighted distance, and give 1.71 eV to phonons, so the emission peaks at 1.23 eV. Of that relaxation, 0.57 eV is the correction for the cell's size, mostly for the ions' polarisation beyond it. The motion and its forces are only those within the cell. An atom moves by 1.5 Å or more, so that distance is too long if a like site lies nearer. By the forces that set off that motion, the phonons' mean energy is 59 meV, and so the Huang–Rhys factor is 29. That makes the band 0.75 eV wide at half its height in the cold, and 0.83 eV at 300 K. The two states' parabolas cross 0.22 eV up, which is the classical barrier to capture without light. Any error in HSE06's gap passes into these energies. One pair of parabolas doesn't describe so long a move, so the phonons' energy, the Huang–Rhys factor and the barrier can't be trusted. The hole is taken from its band's edge, though by this method it first traps itself in this crystal, by 0.53 eV, which would lower the zero-phonon line by as much. In our tests in GaN, this method's emission peaks were 0.15 to 0.9 eV too low.", "At a charge of +4 at least one starting structure didn't settle, or rearranged the whole cell, and is left out.", "O₂ is taken as no richer than at 1000 K and 1 bar, and all else is at 0 K. With the Fermi level less than 1.46 eV above the valence-band top its energy is below zero, so it would form until it had pushed the Fermi level back.", "The size correction reaches 2.6 eV, so the energy at a charge of +4 and +3 is less sure. The charge +3 is stable by only 0.11 eV, which is within this method's error, so it may not be stable at all. Its structure at a charge of +4 and +3 isn't described here, and may differ by bonds that are broken or made. No charge more positive than +4 was calculated, though it may reach one, so a level may be missing, and the formation energy too high. Only the nearest neighbours are listed, so longer bonds may be left out. In such a compound of Mo, HSE06's gap may be too wide as well as too narrow, and the levels' depths err with it. The edges' error also passes into the formation energies of charged states, and of those with a shallow or localised carrier.", "The remaining notes are on the crystal's structure and ground state.", "Learned potentials relaxed some other structures of this formula and put them higher, and DFT didn't calculate them, so one may still be lower."]}, "run_times": {"this_property": ["Our DFT code, r²SCAN single point (12 atoms, 75 k-points): 3 s on 4 vCPUs (AMD EPYC).", "Our DFT code, HSE06 single point with band energies (12 atoms, 32 k-points, bands at 1 k-point): 15 s on 16 vCPUs (AMD EPYC).", "Our DFT code, r²SCAN single point with band energies (12 atoms, 128 k-points, bands at 4 k-points): 11 s on 4 vCPUs (AMD EPYC).", "Our DFT code, r²SCAN DFPT Γ-point phonons, permittivity and Born charges with their ground state (12 atoms, 75 k-points, 75-point k-mesh for the density and further k-points of its own for the field's response): 11 s on 16 vCPUs (AMD EPYC).", "pydefect, finite-size charge corrections, 29 runs: 2 to 3 s each on 4 vCPUs (Intel Xeon), summing to 59 s.", "Its runs, timed or not, include those on the perfect crystal, and any on an element, but not those behind its hull of competing phases."]}}